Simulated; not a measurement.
{"formula": "EuSi6", "space_group": "Cmcm", "property": "surface energy and work function", "of": {"face": "(0 0 1)", "terminations": ["Si, with Si at 0.54 Å and Si at 1.27 Å beneath it as cut", "Eu, with Si at 1.18 Å beneath it as cut"]}, "method": {"name": "r²SCAN on a slab", "program": "dft", "known_error": "In our r²SCAN tests on four faces of Fe and Ni, work functions were 0.25 to 1.0 eV too low, and Fe's mean surface energy matched measurement; other magnets' are untested."}, "notes": ["The slab was started in the crystal's magnetic order, and no other was tried at the face.", "The surface stress is rough: in our test on one face of a metal, it went from 0.8 to 1.9 N/m with the mesh and the thickness.", "The moments are sizes, for each element's outermost atoms, however deep those lie. Each is within a sphere whose radius is about 0.4 of its atom's shortest bond, so a change in that bond at the face changes the value by that alone.", "The cut breaks 39.7 Eu–Si (3.12 to 3.53 Å) and 4.4 Si–Si (2.36 Å) bonds per nm², for the two new faces together.", "The slab's two sides differ, so its energy and stress are their means, and any pair of numbers is in the order of the terminations.", "The slab is bare and stoichiometric. A learned potential (PET-OMat) chose its cut and starting positions, from which r²SCAN relaxed it, with its middle held. A reconstruction may have been missed, and no other thickness was tried.", "The remaining notes are on the crystal's structure and ground state.", "r²SCAN puts Eu's filled 4f levels too high, which narrows the gap of a compound of divalent Eu or closes it, and its volume can be 5% too small.", "r²SCAN can choose the wrong magnetic order in a metal."], "caution": "The crystal's structure or ground state is in some doubt; see the notes after the results.", "structure": {"cell": {"a": 4.424, "b": 10.255, "c": 11.62}, "sites": [["Eu", "4c", 0, 0.2225, 0.25], ["Si", "8f", 0, 0.0593, 0.6485], ["Si", "8f", 0, 0.2536, 0.5389], ["Si", "8f", 0, 0.4772, 0.6016]], "relaxed_in": "r²SCAN", "starting_structure": "a calculated one from the Materials Project", "slab": {"atoms": 14, "thickness_A": 11.6, "surface_cell": {"a": 4.42, "b": 5.58, "gamma": 66.7}}}, "values": {"mean_surface_energy_J_per_m2": 0.92, "work_function_eV": [4.77, 2.2], "mean_tensile_surface_stress_averaged_over_directions_N_per_m": 1.9, "outer_atoms_move_out_from_slab_middle_A": [{"Si": -0.04}, {"Eu": -0.29}], "moment_within_spheres_of_topmost_atoms_μB": [{"Eu": 6.83}, {"Eu": 6.89}], "their_moment_within_spheres_in_the_crystal_μB": [{"Eu": 6.84}, {"Eu": 6.84}]}, "ground_state": {"method": "r²SCAN", "program": "dft", "energy_above_hull_meV_per_atom": 146, "magnetic_order": "ferromagnetic", "kind_of_order_is_decided_in_this_method": false}, "notes_on_the_results": {"notes": ["Another cut of this face gives 0.76 J/m².", "The remaining notes are on the crystal's structure and ground state.", "The magnetic order is undecided, since the lowest states are too close to rank with confidence."]}, "run_times": {"this_property": ["The learned potential PET-OMat, first guess at the structure, which DFT may not use (14 atoms): 9 s on 4 vCPUs (Intel Xeon).", "The learned potential PET-OMat, screening and relaxations of candidate slabs, 3 runs (at most 96 atoms): from 29 s (1 face) to 4.8 min (14 faces) on 16 vCPUs (AMD EPYC), summing to 5.9 min.", "r²SCAN relaxation in a fixed cell, 5 runs (spin-polarised, cell with vacuum): from 47 s (14 atoms, 81 k-points, 7 steps) to 3.1 min (70 atoms, 16 k-points, 9 steps) on 16 vCPUs, summing to 9.7 min.", "r²SCAN single point, 9 runs (spin-polarised): from 24 s (14 atoms, 1,014 k-points) to 3.7 min (70 atoms, 30 k-points, cell with vacuum) on 16 vCPUs, summing to 12 min.", "Together these used 7.3 vCPU-hours.", "These runs were for 5 cuts of its faces together."]}}